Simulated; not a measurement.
{"formula": "Ba6IrS2Br3", "space_group": "C2/m", "property": "band gap", "method": {"name": "HSE06, without phonons or spin–orbit coupling", "program": "dft", "known_error": "In our tests HSE06 and r²SCAN disagreed on which magnets are half-metals, as on Co₂MnSi and Co₂FeSi, and we have no test of one spin's gap against measurement."}, "notes": ["HSE06 exaggerates a metal's splitting of the spins, and can make a half-metal of one that really has no such gap, or no moments.", "The calculation keeps the crystal's symmetry, so it could miss a gap that needs orbitals or charges to order, or atoms to pair.", "An atomic sphere holds only a third to three quarters of a 4d or 5d ion's spin.", "The remaining notes are on the crystal's structure and ground state.", "r²SCAN+rVV10 can give a metal moments that are too large, or that the real one lacks, and can choose the wrong order."], "caution": "The crystal's structure or ground state is in some doubt; see the notes after the results.", "values": {"sizes_of_the_largest_moments_within_atomic_spheres_μB": {"Ir": 0.13}}, "structure": {"cell": {"a": 7.945, "b": 13.655, "c": 8.233, "beta": 109.38}, "sites": [["Ba", "4i", 0.2561, 0, 0.781], ["Ba", "8j", 0.2294, 0.1574, 0.2121], ["Ir", "2a", 0, 0, 0], ["S", "4g", 0, 0.3311, 0], ["Br", "2d", 0, 0.5, 0.5], ["Br", "4h", 0, 0.1736, 0.5]], "relaxed_in": "r²SCAN+rVV10", "starting_structure": "a calculated one from the Alexandria database"}, "ground_state": {"method": "r²SCAN+rVV10", "program": "dft", "energy_above_hull_meV_per_atom": 13, "band_gap_eV": 0.0, "band_gap_with_spin_orbit_eV": 0.0, "magnetic_order": "ferromagnetic", "kind_of_order_is_decided_in_this_method": false}, "notes_on_the_results": {"notes": ["It is a half-metal in HSE06: the minority spin has a gap of 2.74 eV, with the Fermi level about 2.6 eV above the gap's lower edge.", "In r²SCAN+rVV10 it isn't a half-metal.", "The remaining notes are on the crystal's structure and ground state.", "The magnetic order is undecided, since a rougher run with opposed spins, which are slight within the atomic spheres, ended near or below parallel spins and wasn't followed up.", "Spin–orbit coupling takes the ground state's density of states at the Fermi level from 0.38 to 0.26 per eV per atom."]}, "run_times": {"this_property": ["HSE06 single point with band energies (12 atoms, 36 k-points, bands at 9 k-points, spin-polarised): 51 s on 32 vCPUs (Intel Xeon).", "PBEsol+U single point (12 atoms, 8 k-points, spin-polarised): 11 s on 4 vCPUs (Intel Xeon).", "HSE06 single point (12 atoms, 36 k-points, spin-polarised): 30 s on 32 vCPUs (Intel Xeon).", "Together these used 44 vCPU-minutes."]}}